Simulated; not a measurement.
{"formula": "Sb2Se3", "space_group": "C2/m", "property": "band gap's change with temperature", "method": {"name": "the non-adiabatic theory of Allen, Heine and Cardona, with r²SCAN's electrons and harmonic phonons from displaced atoms in a supercell", "program": "VASP 6.6.1, with our DFT code for the Born charges, the electronic permittivity and the expansion's effect on the gap; UPET 0.3.1 for the learned potentials; phonopy 4.13.0 to test the phonons; and our own scripts for the force constants, the longest polar waves, Fröhlich's estimate and the expansion", "known_error": "In our tests on tetrahedral group IV, III–V and II–VI semiconductors, 12 slopes near 300 K were typically 12% off measurement, mostly too gentle, and 15 zero-point shifts 40% off (most against the values in Miglio et al., arXiv:2011.12765), mostly too large in size, but other crystals may err far more: in LiH the method missed nearly all of the gap's measured fall from 0 to 300 K."}, "notes": ["The thermal expansion is by the quasi-harmonic approximation to first order, in the learned potential PET-OMAD, on a structure that the potential relaxed and DFT didn't. Its strains are put on the cell that is given, and DFT gives their effect on the gap.", "That expansion may be far off, as the learned potential that gives it has no dispersion, which layers, chains and molecules need.", "The phonons were calculated in one supercell, of 200 atoms and with one wave vector for its electrons, and interpolated to a mesh of 18×18×8, with a correction for longer polar waves.", "With Sb, spin–orbit coupling can change an edge and its shift.", "Each shift, and each change of the cell, is from the static crystal, whose atoms are at rest. A band edge's shift is positive upward in energy. The edges' wave vectors are the ground state's, and a real or warm crystal may order its valleys otherwise. Excitons, spin–orbit coupling and the phonons' anharmonicity are left out.", "The vibrations are calculated without rVV10, in the cell that was relaxed with it.", "In our tests on layered HfS₂ and MoSe₂, the gap's fall from 0 to 300 K at a fixed lattice was a fifth and a half of the measured one (PMC9502516 and PMC8978178), and the expansion made both misses larger.", "Fröhlich's binding, αħω, is what the field of the polar phonons alone would give a carrier at its band edge, and is only for comparison. Its mass is the square of the mean of √m over directions and over the edge's bands, a polar phonon's energy from the edge.", "A band edge's k is in the reciprocal vectors of the cell that is given.", "The remaining notes are on the crystal's structure and ground state.", "Without spin–orbit coupling, a narrow gap in r²SCAN+rVV10 of a compound of Sb, Te, Hg or Tl can be too wide as well as too narrow."], "caution": "Some of these results are doubtful; see the notes after them.", "structure": {"cell": {"a": 14.096, "b": 4, "c": 9.913, "beta": 96.68}, "sites": [["Sb", "4i", 0.1142, 0, 0.4524], ["Sb", "4i", 0.3044, 0, 0.8632], ["Se", "4i", 0.1245, 0, 0.9616], ["Se", "4i", 0.2761, 0, 0.3452], ["Se", "4i", 0.4689, 0, 0.7088]], "relaxed_in": "r²SCAN+rVV10", "starting_structure": "a guess, made by putting other elements into another crystal's structure, and relaxing or resizing it with learned potentials"}, "values": {"slope_at_300_K_meV_per_K": null, "zero_point_shift_meV": null, "shift_at_300_K_meV": null}, "ground_state": {"method": "r²SCAN+rVV10", "program": "our DFT code", "energy_above_hull_meV_per_atom": 16, "band_gap_eV": 0.6, "band_gap_with_spin_orbit_eV": 0.53, "magnetic_order": "none"}, "notes_on_the_results": {"notes": ["No value is given.", "In r²SCAN a phonon branch is imaginary or nearly so between the wave vectors that were calculated.", "Either the crystal is close to a distortion or the interpolation fails, and harmonic averages can't be trusted.", "The run's numbers follow all the same, and may be far off.", "At a fixed lattice, zero-point motion moves the valence edge (at a point near k = (0.19, 0, 0.19)) by +18 meV and the conduction edge (at a point near k = (0.38, 0, −0.46)) by −23, and so the gap by −41.", "At 300 K these are +19, −56 and −75 meV.", "For comparison, the long-range field of polar phonons alone would bind a hole by 13 meV (α = 0.7, with ⟨√m⟩² = 0.41 electron masses), and an electron by 9 meV (α = 0.47, with ⟨√m⟩² = 0.18 electron masses).", "That is Fröhlich's αħω, with ε∞ = 17.7, ε₀ = 72.4 and a mean polar phonon of 19 meV.", "The phonons' mean energy is 14 meV.", "The atoms' root mean square displacements along one axis at 0 and 300 K are, in pm: Se 4.8 and 12.8; Sb 4.4 and 13.0.", "The expansion changes the volume by +0.24% at 0 K and +1.24% at 300 K, by which temperature it has changed a by +0.52%, b by +0.29% and c by +0.43%.", "That would move the gap by +2 meV at 0 K and +20 meV at 300 K, with a slope of +0.063 meV/K.", "At a fixed lattice, the gap changes by −0.165 meV/K near 300 K.", "With that expansion, which is itself unsure, the gap's shifts at 0 and 300 K would be −39 and −54 meV, with a slope of −0.102 meV/K.", "None of these shifts is settled.", "Halving that mesh moves the shifts at 0 and 300 K by 11 and 6 meV, and the slope by 0.03 meV/K.", "Another valley lies close to the valence edge, and may shift differently.", "The valence edge's shift was taken 0.04 Å⁻¹ from it, at the nearest point that the sums' meshes hold, which makes it less sure.", "The conduction edge's shift was taken 0.03 Å⁻¹ from it, at the nearest point that the sums' meshes hold, which makes it less sure.", "Some phonons come out imaginary or next to zero from the interpolation, and the imaginary ones are left out.", "In a first supercell, of 120 atoms, a phonon branch came out imaginary or nearly so between the calculated wave vectors, so the run was repeated in one of 200 atoms, whose result this is.", "In the first supercell the gap's shifts at a fixed lattice, at 0 and 300 K, were −41 and −79 meV, with a slope of −0.181 meV/K, and may be far off.", "In VASP's runs for the vibrations, the gap between the wave vectors of the ground state's edges is 0.61 eV before any shift.", "The modes that slide and bend the layers are therefore rough, and so is the slope, which they feed.", "The remaining notes are on the crystal's structure and ground state.", "The crystal lies 16 meV per atom above another structure of this formula, a measured one (COD 1537807) in space group Pnma, whose strongest bonds, judged by their lengths, form chains."]}, "run_times": {"this_property": ["Our DFT code, r²SCAN single point (10 atoms, 144 k-points): 18 s on 4 vCPUs (AMD EPYC).", "Our DFT code, r²SCAN DFPT permittivity and Born charges with their ground state (10 atoms, 144 k-points, further k-points of its own for the field's response): 1.7 min on 16 vCPUs (AMD EPYC).", "The learned potential PET-OMAD, relaxation, and quasi-harmonic phonons in supercells (10-atom unit cell): 1.8 min on 4 vCPUs (AMD EPYC).", "Our DFT code, r²SCAN+rVV10 single point, 4 runs (10 atoms, 144 k-points): 9 to 11 s each on 16 vCPUs (AMD EPYC), summing to 38 s.", "Our DFT code, r²SCAN+rVV10 single point with band energies, 8 runs (10 atoms, 96 k-points): from 6 s (bands at 43 k-points) to 16 s (bands at 45 k-points) on 16 vCPUs (AMD EPYC), summing to 78 s.", "Our DFT code, r²SCAN+rVV10 single point with band energies, 3 runs (10 atoms, 96 k-points): from 13 s (bands at 10 k-points) to 15 s (bands at 6 k-points) on 4 vCPUs (AMD EPYC), summing to 41 s."]}}